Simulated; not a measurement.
{"what": "The least recoil energy that knocks O off a surface, as in sputtering and in the ion step of plasma atomic layer etching", "surface": "fluorinated α-Al₂O₃(0001), with 15.3 bridging F per nm², then modified (O replaced by 2 F: 1 in the cell, or 0.7 per nm²)", "kick": "It's given to the O atom, along the outward normal.", "series": "Other records change the material, its ending, the modifier, its coverage, the kicked atoms or the angle.", "method": "Born–Oppenheimer molecular dynamics in plane-wave PAW DFT, with r²SCAN in VASP, a cutoff of 400 eV and no dipole correction. It has Γ alone, Gaussian smearing of 0.08 eV, whose free energy it follows, and the PAW files Al, F and O.", "search": "The kicked atoms are given one common velocity, and the rest start still, at 0 K. Velocity Verlet moves them on VASP's forces, with no thermostat and a time step that keeps each move under about 0.1 Å. As bonds stretch, the electrons are solved again from spin-polarised starts, and a lower state is taken. A trial near the threshold then goes back to about where that state became the lower. The energy that it still gains is added to the outward motion of the kicked atoms and their ligands. A trial ends once the leading atom has turned back, or has come clear, with whatever it carries, by 2.5 Å more than the covalent radii's sum and at least 4 Å, or by 0.8 Å less once it's over the whole slab and pulled by under 0.2 eV/Å. One that does neither in 1.6 ps or 700 steps, or that nears the slab's next image, counts as not leaving. One that is clear counts as leaving if it has energy to spare. That is its kinetic energy along the normal, less the binding that remains and the numerical drift of the total energy, of which a hot molecule, or one with atoms that weren't kicked, is charged only its rise's share. The binding comes from the slab and the fragment calculated apart, each neutral and as it stands. Kicks are tried until one that takes it off and one that doesn't lie within 6%. That assumes that a stronger kick never does less, which can fail where the atom runs into others or can take them with it. Where that seemed likely, a weaker kick was tried too.", "limits": "This is one site and one direction, and counts only the first flight. What leaves is taken to be neutral, and the electrons stay in their lowest state that was found. Their total spin is free to change, which a real flight may be too quick for, and would then cost more. There are no vibrations, which would spread the threshold, and no spin–orbit coupling, which would lower it for a heavy open-shell atom. It isn't the ion energy at which sputtering begins, since an ion passes on only part of its energy, and that has to be turned outwards.", "check_against_measurements": "Three thresholds in r²SCAN were checked against electron-beam damage. A threshold's largest part is the energy to free an atom, which was checked by 24 elements' cohesive energies, without zero-point or spin–orbit terms. In r²SCAN those are a mean of 0.36 eV (6%) off, and the differences between elements 0.51 eV (25%), of which 94% have the right sign. The three thresholds meet the marks that were set beforehand, and those differences miss theirs, of 20%. Neither check has a surface of this sort, so it's unchecked.", "slab": "Al₄₂F₄₄O₄₁, over 137 Å². The slab was cut from the bulk crystal, with 4 Al–O₃–Al layers, of which the lowest is held. Each outer Al and its three O were replaced by three F. Its back has the same ending, which is held too. The modified layer is the lowest, in r²SCAN+rVV10 in our DFT code, of those that learned potentials proposed after 4,844 trial structures. A plasma leaves a layer that is less ordered, and often thicker. Its lattice is r²SCAN+rVV10's, from our DFT code. Its free atoms were relaxed in r²SCAN in VASP, to a largest force of 0.04 eV/Å.", "threshold_in_r²SCAN": {"eV": 24.4, "between_eV": [24.4, 25.16], "found": "where the spare energy vanishes, by interpolation", "the_O_leaves_just_above_it_as": "O", "ratio_to_the_frozen_removal_energy": 2.38}, "the_kicked_atoms": {"about": "In r²SCAN, before the kick. Bonds are judged by distance, up to 1.25 times the covalent radii's sum, but none is counted between a compound's cations, and only one for an H on a non-metal. Bader's charges scatter by about 0.1 e between like atoms.", "kicked_mass_Da": 16.0, "depth_of_the_O_under_the_highest_atom_Å": 4.54, "bonds_to_the_rest_Å": {"O–Al": [1.78, 1.8, 1.86]}, "in_the_way": "Going straight, a kicked O would pass 1.50 Å from Al 102. They're 3.28 Å apart at rest, and their covalent radii sum to 1.87. So it probably has to squeeze past, and the threshold may not be a measure of its bonds alone.", "Bader_charges_e": {"the_kicked_O": -1.63, "mean_of_the_atoms_that_hold_it": {"Al": 2.51}}, "the_slab's_gap_on_these_k_points_eV": 6.9}, "frozen_removal_energy": {"about": "The energy to take the kicked atoms far away with every atom frozen, theirs and the slab's, as single points on the r²SCAN structure. The slab and the free atoms are each neutral, and each the lowest that a few starting spins led to. The other methods start from r²SCAN's electronic states, and only rVV10 has long-range dispersion. Nothing relaxes, so it's more than a desorption energy.", "eV": {"r²SCAN": 10.27, "r²SCAN+rVV10": 10.38, "PBEsol": 10.26, "RPBE": 9.23, "HSE06": 9.8}, "the_methods": "agree that it costs energy", "spread_eV": 1.15, "spread_%_of_r²SCAN's": 11.2, "moments_in_r²SCAN_μB": {"free O": 2, "the slab that is left": 0.0}}, "trials_in_r²SCAN": [{"kick_eV": 14.68, "outcome": "the O turned back", "after_fs": 29, "steps_calculated": 25, "highest_rise_Å": 1.56, "drift_of_the_total_energy_%_of_the_kick": 0.3}, {"kick_eV": 18.35, "outcome": "the O turned back", "after_fs": 34, "steps_calculated": 31, "highest_rise_Å": 1.84, "gained_by_changes_of_spin_state_eV": 0.04, "drift_of_the_total_energy_%_of_the_kick": 0.1}, {"kick_eV": 22.94, "outcome": "the O turned back", "after_fs": 178, "steps_calculated": 99, "highest_rise_Å": 5.78, "gained_by_changes_of_spin_state_eV": 0.13, "drift_of_the_total_energy_%_of_the_kick": 0.3}, {"kick_eV": 24.4, "outcome": "O comes clear, but would fall back", "after_fs": 123, "steps_calculated": 82, "highest_rise_Å": 6.32, "kinetic_energy_along_the_normal_eV": 0.33, "binding_that_remains_eV": 0.27, "spare_eV": -0.04, "gained_by_changes_of_spin_state_eV": 0.2, "drift_of_the_total_energy_%_of_the_kick": 0.4}, {"kick_eV": 25.16, "outcome": "O leaves", "after_fs": 86, "steps_calculated": 75, "highest_rise_Å": 5.95, "kinetic_energy_along_the_normal_eV": 1.58, "binding_that_remains_eV": 0.14, "spare_eV": 1.35, "gained_by_changes_of_spin_state_eV": 0.22, "drift_of_the_total_energy_%_of_the_kick": 0.4}, {"kick_eV": 25.95, "outcome": "O leaves", "after_fs": 75, "steps_calculated": 74, "highest_rise_Å": 5.86, "kinetic_energy_along_the_normal_eV": 2.39, "binding_that_remains_eV": 0.06, "spare_eV": 2.25, "gained_by_changes_of_spin_state_eV": 0.24, "drift_of_the_total_energy_%_of_the_kick": 0.3}, {"kick_eV": 29.35, "outcome": "O leaves", "after_fs": 55, "steps_calculated": 72, "highest_rise_Å": 5.78, "kinetic_energy_along_the_normal_eV": 5.52, "binding_that_remains_eV": 0.05, "spare_eV": 5.39, "gained_by_changes_of_spin_state_eV": 0.31, "drift_of_the_total_energy_%_of_the_kick": 0.3}, {"kick_eV": 35.56, "outcome": "O leaves", "after_fs": 42, "steps_calculated": 77, "highest_rise_Å": 5.93, "kinetic_energy_along_the_normal_eV": 12.01, "binding_that_remains_eV": 0.05, "spare_eV": 11.92, "gained_by_changes_of_spin_state_eV": 0.06, "drift_of_the_total_energy_%_of_the_kick": 0.1}], "least_energy_of_a_particle_that_could_give_the_kick": {"about": "By the kinematics of one elastic head-on collision, from the r²SCAN threshold. They hold only for one direct hit from behind the atom, as by an electron that has crossed a thin foil, and aren't thresholds for a plasma's ions.", "an_ion_eV": {"He": 38.1, "Ne": 24.7, "Ar": 29.9, "Kr": 45.4, "Xe": 63.1}, "an_electron_keV": 155.0}, "tests_of_the_method": {"The frozen removal energy in r²SCAN on a shifted 2×2 mesh": {"eV": 10.29, "difference_eV": 0.02, "difference_%": 0.2}}, "structure": {"about": "In Å, with atoms counted from 0.", "cell": [[12.576, 0.0, 0.0], [-6.288, 10.891, 0.0], [0.0, 0.0, 22.7]], "symbols": ["F", "F", "F", "F", "F", "F", "F", "F", "F", "F", "F", "F", "F", "F", "F", "F", "F", "F", "F", "F", "F", "Al", "Al", "Al", "Al", "Al", "Al", "Al", "Al", "Al", "Al", "Al", "Al", "Al", "Al", "O", "O", "O", "O", "O", "O", "O", "O", "O", "O", "O", "O", "O", "O", "O", "O", "O", "O", "O", "O", "O", "Al", "Al", "Al", "Al", "Al", "Al", "Al", "Al", "Al", "Al", "Al", "Al", "Al", "Al", "O", "O", "O", "O", "O", "O", "O", "O", "O", "O", "O", "O", "O", "O", "O", "O", "O", "O", "O", "Al", "Al", "Al", "Al", "Al", "Al", "Al", "Al", "Al", "Al", "Al", "Al", "Al", "Al", "F", "F", "F", "F", "F", "F", "F", "F", "F", "F", "F", "F", "F", "F", "F", "F", "F", "F", "F", "F", "F", "O", "F", "F"], "positions": [[10.91, 0.64, 2.0], [2.077, 10.684, 2.0], [-0.618, 2.905, 2.0], [9.472, 2.679, 2.0], [0.489, 5.791, 2.0], [-2.563, 5.307, 2.0], [4.082, 8.903, 2.0], [4.981, 4.235, 2.0], [-1.516, 7.573, 2.0], [-4.002, 7.347, 2.0], [5.521, 6.863, 2.0], [2.975, 6.017, 2.0], [6.568, 9.129, 2.0], [-0.409, 10.459, 2.0], [1.928, 3.751, 2.0], [-3.462, 9.975, 2.0], [7.466, 4.461, 2.0], [6.419, 2.195, 2.001], [1.03, 8.419, 2.001], [3.873, 1.349, 2.001], [1.388, 1.123, 2.001], [3.594, 10.373, 2.824], [4.492, 5.705, 2.824], [0.001, 7.261, 2.824], [-4.49, 8.817, 2.824], [8.984, 4.149, 2.824], [5.391, 1.038, 2.824], [0.899, 2.593, 2.824], [10.777, 2.076, 3.147], [-2.698, 6.743, 3.147], [5.399, 8.289, 3.159], [1.787, 5.186, 3.143], [0.896, 9.856, 3.149], [2.695, 0.515, 3.148], [6.296, 3.642, 3.163], [4.194, 7.145, 4.071], [2.282, 2.108, 4.066], [7.881, 3.164, 4.035], [6.956, 7.838, 4.095], [9.607, 0.917, 4.068], [4.279, 0.085, 4.066], [-0.214, 1.633, 4.068], [-4.777, 10.259, 4.068], [-1.109, 6.302, 4.066], [2.482, 9.414, 4.069], [0.619, 4.036, 4.067], [-0.275, 8.704, 4.066], [5.114, 2.488, 4.068], [10.375, 3.658, 4.064], [4.979, 9.887, 4.074], [5.867, 5.259, 4.102], [6.775, 0.553, 4.066], [-3.095, 8.355, 4.034], [1.385, 6.777, 4.064], [8.728, 5.58, 4.048], [3.368, 4.731, 4.057], [8.083, 1.554, 4.879], [-0.909, 4.668, 4.881], [2.674, 7.787, 4.88], [3.588, 3.091, 4.883], [-1.802, 9.338, 4.877], [-0.005, 0.004, 4.882], [7.289, 6.194, 5.003], [8.971, 4.133, 5.414], [-0.02, 7.265, 5.426], [5.399, 1.039, 5.426], [0.89, 2.603, 5.425], [4.421, 5.67, 5.352], [3.59, 10.38, 5.426], [-4.493, 8.812, 5.418], [0.205, 5.637, 6.246], [-2.307, 5.145, 6.237], [6.557, 9.444, 6.27], [2.968, 6.338, 6.244], [9.198, 2.507, 6.236], [-1.54, 7.897, 6.235], [11.189, 0.486, 6.253], [-0.688, 10.298, 6.244], [3.879, 1.685, 6.241], [-0.627, 3.235, 6.247], [3.816, 8.748, 6.264], [1.306, 8.263, 6.243], [6.7, 2.045, 6.238], [2.206, 3.597, 6.245], [8.358, 0.112, 6.248], [-3.19, 9.835, 6.234], [4.699, 4.112, 6.243], [7.45, 4.738, 6.145], [8.308, 7.219, 6.171], [10.769, 2.089, 7.165], [1.782, 5.184, 7.169], [-2.81, 6.738, 7.105], [2.707, 0.526, 7.161], [5.39, 8.361, 7.209], [0.888, 9.863, 7.169], [6.334, 3.717, 7.096], [3.618, 3.127, 7.478], [-0.926, 4.7, 7.474], [2.689, 7.783, 7.471], [-1.814, 9.314, 7.467], [8.069, 1.579, 7.473], [0.008, 0.036, 7.479], [7.175, 6.231, 9.086], [3.097, 4.585, 8.316], [-1.94, 3.528, 8.311], [0.592, 4.38, 8.316], [-2.884, 8.174, 8.293], [2.596, 1.962, 8.313], [1.677, 6.626, 8.317], [-1.451, 6.164, 8.284], [-4.772, 10.6, 8.319], [9.585, 1.265, 8.316], [4.23, 7.47, 8.31], [5.274, 9.768, 8.35], [-0.294, 9.02, 8.308], [7.053, 0.413, 8.315], [-2.286, 10.791, 8.309], [-0.495, 1.493, 8.317], [2.201, 9.245, 8.316], [5.646, 6.769, 6.228], [5.152, 2.855, 8.283], [7.605, 3.082, 8.291], [8.698, 5.878, 8.413], [6.101, 5.121, 8.352], [1.112, 0.969, 6.247], [6.686, 7.71, 8.351], [7.132, 6.269, 10.713]], "held_atoms": [0, 1, 2, 3, 4, 5, 6, 7, 8, 9, 10, 11, 12, 13, 14, 15, 16, 17, 18, 19, 20, 21, 22, 23, 24, 25, 26, 27], "kicked_atoms": [88], "direction_of_the_kick": [0, 0, 1], "moves_of_over_0.2_Å_by_the_end_of_the_trial_at_25.16_eV": {"Al 62": [-0.14, -0.13, -0.21], "Al 63": [0.11, 0.13, 0.15], "Al 69": [-0.11, 0.17, 0.07], "O 71": [0.05, 0.0, 0.21], "O 72": [0.01, -0.13, 0.28], "O 75": [0.05, 0.04, 0.21], "O 84": [0.08, 0.16, -0.09], "O 88": [0.16, 1.99, 5.95], "Al 91": [0.18, -0.04, 0.77], "Al 93": [-0.15, -0.14, 0.77], "Al 94": [0.04, 0.16, -0.16], "Al 95": [0.04, 0.24, 0.13], "Al 98": [-0.25, -0.03, -0.06], "Al 99": [0.19, 0.02, 0.17], "Al 102": [0.19, -0.06, 0.64], "F 105": [0.12, -0.23, -0.1], "F 106": [0.64, 0.1, 0.6], "F 108": [-0.41, 0.01, -0.11], "F 109": [0.21, -0.24, 0.33], "F 112": [-0.31, -0.22, -0.03], "F 113": [-0.38, 0.09, -0.06], "F 114": [0.26, 0.14, 0.02], "F 122": [0.11, -0.96, 1.11], "F 123": [0.46, 0.18, 0.04], "F 125": [-0.21, -0.06, 0.57], "F 126": [-0.42, -0.78, 0.39]}}, "run_times": ["r²SCAN relaxation in VASP (127 atoms): 358 s on 32 vCPUs (AMD EPYC).", "single point in VASP (r²SCAN), 9 runs (126 to 127 atoms): 107 to 635 s each on 32 vCPUs (AMD EPYC, Intel Xeon).", "single points of a free atom or molecule in VASP, in several spin states (r²SCAN) (1 atoms): 37 s on 16 vCPUs (AMD EPYC).", "a leg of a r²SCAN trajectory in VASP, 20 runs (127 atoms): 1,609 to 5,416 s each on 32 vCPUs (AMD EPYC, Intel Xeon).", "single points in VASP (r²SCAN, r²SCAN+rVV10, PBEsol, RPBE), 2 runs (126 to 127 atoms): 167 to 193 s each on 32 vCPUs (AMD EPYC, Intel Xeon).", "single points of a free atom or molecule in VASP, in several spin states (r²SCAN, r²SCAN+rVV10, PBEsol, RPBE) (1 atoms): 45 s on 16 vCPUs (AMD EPYC).", "r²SCAN single point in VASP, with Bader's charges by critic2 (127 atoms): 117 s on 32 vCPUs (Intel Xeon).", "single points in VASP (r²SCAN, HSE06), 2 runs (126 to 127 atoms): 546 to 841 s each on 32 vCPUs (AMD EPYC, Intel Xeon).", "single points of a free atom or molecule in VASP, in several spin states (r²SCAN, HSE06) (1 atoms): 55 s on 16 vCPUs (AMD EPYC)."]}